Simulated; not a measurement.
{"formula": "Ti3Rh4Zn", "space_group": "P4/mmm", "property": "relaxed structure and formation energy", "method": {"name": "r²SCAN", "program": "dft", "known_error": "On alloys and other crystals with few anions or none in our tests, it missed measured formation enthalpies by 0.05 eV per atom and volumes by 1.5% on average. Its competing phases and elements may have used any of our builds. Put on one zero, their energies agreed within 0.13 meV per atom in nine of ten, but about one magnetic run in fifty ended in another state."}, "notes": ["A learned potential took the relaxation's first steps, and DFT finished it. No distortion of lower symmetry was looked for, except any that an order of spins or orbitals brings, so the crystal may be unstable against one.", "The hull is built from a list of measured and predicted phases of these elements, in the same method. Most of those were relaxed by a learned potential and then loosely by DFT, which in a few left the potential's cell as it was.", "In our tests the cohesive energies of 22 transition metals missed by 0.4 eV per atom on average, and a compound carries its elements' errors in proportion.", "The states at the Fermi level are averaged over about 0.1 eV.", "A label such as Ti1 counts that element's sites, in the structure's order.", "The formation energy is relative to ω-Ti (lower in r²SCAN than its usual form), fcc Rh and hcp Zn.", "Our list of phases has no other structure of this formula, so none was compared."], "caution": "Some of these results are doubtful; see the notes after them.", "values": {"formation_energy_eV_per_atom": -0.802, "energy_above_hull_meV_per_atom": 33, "cohesive_energy_eV_per_atom": 5.46, "band_gap_eV": 0.0, "states_at_fermi_level_per_eV_per_atom": 0.84, "unenhanced_sommerfeld_coefficient_mJ_per_K2_per_mol_of_atoms": 1.99, "density_g_per_cm3": 8.99, "volume_Å3_per_atom": 14.33, "magnetic_order": "none", "dimensions_of_bonding": 3, "is_polar": false, "nearest_neighbours_Å": {"Ti–Rh": 2.64, "Rh–Zn": 2.66}, "neighbours": {"Ti1": "8 Rh at 2.64 Å and 6 Ti (2 at 3.00 and 4 at 3.09 Å)", "Ti2": "8 Rh at 2.66 Å, 2 Ti at 3.00 Å and 4 Zn at 3.09 Å", "Ti3": "8 Rh at 2.64 Å, 2 Zn at 3.00 Å and 4 Ti at 3.09 Å", "Rh": "6 Ti (4 at 2.64 and 2 at 2.66 Å), 2 Zn at 2.66 Å and 6 Rh (1 at 2.96, 1 at 3.03 and 4 at 3.09 Å)", "Zn": "8 Rh at 2.66 Å and 6 Ti (2 at 3.00 and 4 at 3.09 Å)"}, "lowest_mixture_of_other_formulas": [{"formula": "TiRh", "space_group": "Cmcm", "share_of_atoms": 0.5, "formation_energy_eV_per_atom": -0.814, "structure_is_by_analogy": true}, {"formula": "TiRh2Zn", "space_group": "Fm-3m", "share_of_atoms": 0.5, "formation_energy_eV_per_atom": -0.856, "structure_is_from": "the Materials Project"}], "energy_above_that_mixture_meV_per_atom": 33}, "structure": {"cell": {"a": 4.374, "c": 5.992}, "sites": [["Ti", "1a", 0, 0, 0], ["Ti", "1b", 0, 0, 0.5], ["Ti", "1c", 0.5, 0.5, 0], ["Rh", "4i", 0, 0.5, 0.2469], ["Zn", "1d", 0.5, 0.5, 0.5]], "relaxed_in": "r²SCAN", "before_relaxation": {"source": "a calculated one from the Alexandria database", "space_group": "P4/mmm", "cell": {"a": 4.385, "c": 6.092}, "sites": [["Ti", "1a", 0, 0, 0], ["Ti", "1b", 0, 0, 0.5], ["Ti", "1c", 0.5, 0.5, 0], ["Rh", "4i", 0, 0.5, 0.2462], ["Zn", "1d", 0.5, 0.5, 0.5]]}}, "notes_on_the_results": {"notes": ["In a separate calculation of its elastic constants at 0 K, a strain lowered the structure's energy, so it came out mechanically unstable. These values are for it undistorted.", "No lower state came from starting with parallel or opposed spins."]}, "run_times": {"relaxation_and_ground_state": ["The learned potential PET-MAD, first guess at the structure, which DFT may not use (8 atoms): 14 s on 4 vCPUs (AMD EPYC).", "r²SCAN single point, 11 runs: from 7 s (8 atoms, 256 k-points, light settings) to 36 s (16 atoms, 128 k-points, spin-polarised, light settings) on 4 vCPUs (AMD EPYC), summing to 3.1 min.", "r²SCAN relaxation (8 atoms, 360 k-points, 7 steps): 21 s on 4 vCPUs (AMD EPYC).", "r²SCAN relaxation (8 atoms, 768 k-points, 4 steps): 10 s on 16 vCPUs (AMD EPYC).", "r²SCAN single point with band energies (8 atoms, 392 k-points, bands at 193 k-points): 21 s on 4 vCPUs (AMD EPYC).", "Together these used 19 vCPU-minutes."]}}